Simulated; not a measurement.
{"material": "amorphous SiO₂/largely crystalline HfO₂ with an oxide layer of 50% Nd and 50% Sc", "family": "dipole layers between amorphous silica and largely crystalline hafnia", "design": {"dopant": "Sc", "codopant": "Nd", "share": 50}, "added_cations_1e14_per_cm2": {"Nd": 3.63, "Sc": 3.63}, "method": "Learned potentials made this structure. NEP89 quenched the two films, and PET-MAD relaxed them, and then, with every mass set to 25 u, melted the middle of the stack at 5000 K, held it at 3200 K for 4.5 ps, cooled it to 1400 K in 9 ps and then to 100 K, and relaxed it. r²SCAN in our DFT code at 500 eV (PAW, Γ point, dipole correction) then relaxed it for up to 12 steps, towards 0.12 eV/Å. Atoms tagged 0 stayed where the potentials put them, and those tagged 2 moved as one body. The undoped stacks' and crystalline oxides' values were calculated beforehand in our DFT code, with the same PAW files. A threshold shift is the vacuum step of a blank, which is the same stack with a layer of HfO₂, less this stack's. The learned potential is poor for open 4f shells, so it melted La in place of Nd, and only the DFT relaxation tells the two apart. There Nd is trivalent, with its 4f electrons held in the core, so their levels are left out of the gap.", "check_against_measurements": "This method missed its check: for six elements, differences between mean shifts were 0.32 V off, where 0.25 was allowed and predicting no change gives 0.44. That supports a large change's direction, and not its size. The other quantities are unchecked. No measured shift was compared for Nd. Measured with Sc alone, in other stacks: −0.05 V for a whole film of its oxide, with fixed charge taken out (Adachi et al., ECS Transactions 11(4), 157, 2007).", "limits": "There is no silicon channel, gate metal or fixed charge, and the layer was put at the interface by hand. The potentials have no explicit long-range electrostatics. PET-MAD's energies favour large dipoles more than r²SCAN's do, so it probably exaggerates differences between layers. The slab's free faces can set its gap. The melt's height is fixed by an assumed volume for each oxide, which the added thickness mostly repeats.", "note": "This is one small glass. Its step scatters from glass to glass by 0.6 to 1.2 V, depending on the layer, so only the mean of many is a prediction. A state's shares are as our DFT code divides it among the atoms, and another division would give other shares.", "caution": "Some of these results are doubtful; see the notes after them.", "zero_of_the_shifts": "The blank only adds HfO₂ to HfO₂, which should shift nothing, yet its vacuum step lies 0.26 ± 0.05 V from that of the stack with no layer, for an unknown cause. So the zero of these shifts is unsure by about that much, and those from the blank were mostly more negative than the measured ones.", "threshold_shift_of_all_cells_V": {"mean": -0.433, "standard_error": 0.063, "cells": 128, "mean_from_the_stack_with_no_layer": -0.168}, "r2SCAN": {"vacuum_step_hafnia_less_silica_eV": -0.855, "slab_gap_eV": 4.509, "highest_filled_state_shares": {"O": 0.96, "Si": 0.0, "Hf": 0.04, "Sc": 0.0, "Nd": 0.0}, "lowest_empty_state_shares": {"O": 0.44, "Si": 0.01, "Hf": 0.31, "Sc": 0.14, "Nd": 0.1}, "threshold_shift_V": -0.69, "largest_force_left_eV_per_angstrom": 0.039, "dopants": {"Nd": {"effective_coordination_number": 5.97, "oxygen_bond_angstrom": 2.407, "share_of_its_oxygens_on_Si": 0.45, "share_of_its_oxygens_on_Hf": 0.55}, "Sc": {"effective_coordination_number": 5.26, "oxygen_bond_angstrom": 2.065, "share_of_its_oxygens_on_Si": 0.29, "share_of_its_oxygens_on_Hf": 0.76}}, "Si_O_Si_bridges": 43, "oxygens_on_one_Si": 10, "O_O_bonds": 0}, "structure_from_the_learned_potentials": {"cell_angstrom": [10.5, 10.5, 29.0], "elements": "O Si Si Si O O O Si O O O O O O O Si O O Si Si O O Si O O Si O O Si O Si O Si O Si O O O Si O O O O O Si Si O O O Si O O O O Si O O Si O O O O O Si O Si O Si Si Si O O O O O Hf O Hf O O Hf Hf Hf Hf Hf O O O Hf O O O O Hf O Hf O O O O O O O O O O O O O Hf O Hf Hf O Hf Hf O O O O Hf Hf O O O Hf O O Hf O Hf Hf Hf O O O Hf O O O O Hf O O Sc Nd O O Nd Sc O Sc O O O O O O Nd Sc Nd O O O", "tags": "11101010011010101100010010001110100001111110111101101010100001010011101011112111111121212122222122121222122212212221111121112221112222112212212111111111111111111111", "positions_angstrom": [[2.27, 8.336, 15.549], [6.606, 9.799, 10.38], [2.723, 9.171, 14.2], [6.634, 8.382, 7.466], [5.04, 1.443, 12.928], [3.826, 2.789, 8.781], [8.152, 10.207, 10.628], [9.465, 2.589, 8.234], [0.504, 2.255, 7.77], [6.954, 4.426, 13.648], [3.839, 8.523, 13.181], [0.215, 10.23, 7.728], [6.016, 8.856, 11.584], [9.564, 5.928, 6.047], [5.7, 0.666, 10.426], [0.152, 10.073, 6.092], [10.203, 6.73, 11.156], [5.748, 3.275, 10.904], [8.408, 1.641, 5.797], [4.251, 2.934, 7.241], [5.741, 6.997, 7.468], [6.172, 9.413, 14.255], [5.97, 5.375, 7.389], [7.142, 5.053, 6.325], [6.567, 5.671, 11.282], [5.689, 0.572, 6.059], [8.088, 7.968, 6.923], [10.138, 7.206, 8.357], [9.796, 2.316, 11.469], [2.573, 5.768, 12.026], [5.703, 4.774, 10.273], [8.391, 1.663, 7.432], [2.659, 2.694, 9.886], [6.766, 9.087, 8.908], [2.854, 0.858, 6.105], [1.548, 0.157, 5.433], [4.211, 0.313, 5.389], [1.616, 1.408, 9.824], [0.343, 7.443, 9.815], [5.919, 6.939, 13.442], [4.242, 5.456, 10.021], [9.283, 8.876, 12.52], [1.993, 4.155, 9.986], [4.683, 4.481, 6.942], [9.686, 7.303, 12.622], [5.482, 8.467, 13.095], [8.426, 6.384, 12.947], [9.42, 2.457, 9.869], [3.076, 2.492, 6.18], [8.035, 3.197, 13.87], [1.853, 6.823, 9.699], [6.43, 4.784, 8.825], [0.121, 9.04, 10.229], [9.149, 4.119, 7.837], [6.932, 5.826, 12.847], [2.651, 0.53, 7.715], [3.557, 10.449, 14.87], [9.586, 7.378, 6.824], [9.504, 0.503, 5.399], [8.792, 3.213, 5.398], [6.974, 1.133, 5.208], [3.488, 2.176, 11.193], [6.045, 9.573, 6.553], [5.126, 1.866, 11.386], [5.433, 1.809, 7.096], [8.686, 4.574, 6.344], [10.207, 0.733, 11.737], [9.589, 9.83, 11.241], [2.674, 5.603, 10.459], [1.196, 0.878, 8.349], [8.5, 2.736, 12.348], [10.424, 8.464, 5.926], [5.581, 10.417, 16.804], [6.827, 2.267, 18.164], [1.328, 2.563, 20.095], [6.85, 8.76, 16.169], [10.231, 1.239, 21.976], [3.326, 4.101, 19.698], [6.791, 5.397, 18.076], [8.487, 5.17, 19.939], [4.917, 1.433, 18.168], [10.147, 3.966, 19.681], [10.309, 9.167, 19.617], [8.478, 6.6, 18.444], [6.731, 5.018, 23.365], [8.431, 7.628, 15.921], [4.983, 8.97, 23.729], [5.017, 2.634, 20.038], [4.983, 7.602, 22.259], [3.652, 5.173, 17.649], [3.227, 3.767, 21.779], [6.731, 6.485, 21.97], [10.235, 3.767, 21.782], [10.231, 5.016, 23.368], [3.229, 1.238, 21.974], [8.547, 1.086, 18.067], [4.978, 3.72, 23.73], [1.484, 8.966, 23.731], [10.129, 7.917, 17.98], [10.23, 6.486, 21.975], [7.309, 2.009, 14.653], [1.483, 3.719, 23.742], [1.48, 0.909, 23.791], [8.481, 0.913, 23.79], [8.409, 10.332, 19.54], [8.478, 6.164, 23.788], [6.738, 3.765, 21.782], [4.982, 0.911, 23.784], [5.004, 7.835, 20.103], [4.982, 2.352, 22.258], [6.739, 9.015, 21.776], [1.437, 1.371, 18.418], [1.48, 7.601, 22.256], [1.48, 6.163, 23.789], [8.482, 7.603, 22.257], [3.046, 3.541, 16.25], [2.825, 3.42, 14.259], [1.414, 4.942, 15.967], [8.489, 2.644, 20.133], [1.46, 7.91, 20.084], [10.231, 10.263, 23.362], [3.216, 9.293, 19.722], [9.898, 5.163, 17.829], [5.009, 5.175, 19.857], [3.233, 6.487, 21.974], [6.734, 10.266, 23.361], [10.233, 9.015, 21.775], [10.021, 2.568, 18.084], [6.786, 3.899, 19.624], [8.616, 7.815, 20.121], [1.48, 2.354, 22.265], [8.483, 2.356, 22.263], [3.23, 10.262, 23.361], [8.486, 3.721, 23.74], [5.044, 10.398, 19.566], [9.383, 3.705, 14.678], [3.23, 5.015, 23.366], [6.735, 1.237, 21.971], [3.084, 0.137, 17.952], [4.983, 6.163, 23.792], [8.485, 8.969, 23.732], [5.12, 6.64, 18.318], [3.23, 9.014, 21.774], [1.515, 5.025, 19.549], [5.596, 1.055, 14.858], [2.243, 1.514, 13.191], [5.144, 7.668, 16.404], [6.883, 8.006, 18.18], [1.545, 6.518, 17.773], [10.368, 3.744, 16.392], [1.491, 10.417, 19.915], [6.677, 9.203, 19.807], [3.188, 2.67, 18.264], [3.362, 7.984, 18.194], [8.236, 10.333, 16.507], [1.409, 9.828, 13.567], [0.598, 3.034, 12.123], [4.67, 2.324, 16.209], [10.173, 9.014, 15.659], [3.837, 9.238, 16.625], [1.149, 4.99, 13.493], [0.206, 7.154, 13.841], [1.438, 2.307, 16.427], [10.475, 0.026, 17.884]]}, "structure_after_r2SCAN": {"cell_angstrom": [10.5, 10.5, 29.0], "elements": "O Si Si Si O O O Si O O O O O O O Si O O Si Si O O Si O O Si O O Si O Si O Si O Si O O O Si O O O O O Si Si O O O Si O O O O Si O O Si O O O O O Si O Si O Si Si Si O O O O O Hf O Hf O O Hf Hf Hf Hf Hf O O O Hf O O O O Hf O Hf O O O O O O O O O O O O O Hf O Hf Hf O Hf Hf O O O O Hf Hf O O O Hf O O Hf O Hf Hf Hf O O O Hf O O O O Hf O O Sc Nd O O Nd Sc O Sc O O O O O O Nd Sc Nd O O O", "tags": "11101010011010101100010010001110100001111110111101101010100001010011101011112111111121212122222122121222122212212221111121112221112222112212212111111111111111111111", "positions_angstrom": [[2.362, 8.152, 15.412], [6.636, 9.732, 10.384], [2.764, 9.027, 14.077], [6.634, 8.382, 7.466], [5.08, 1.336, 12.867], [3.826, 2.789, 8.781], [8.179, 10.077, 10.703], [9.465, 2.589, 8.234], [0.504, 2.255, 7.77], [7.028, 4.305, 13.645], [3.866, 8.376, 13.05], [0.215, 10.23, 7.728], [5.998, 8.711, 11.48], [9.564, 5.928, 6.047], [5.757, 0.609, 10.399], [0.152, 10.073, 6.092], [10.211, 6.627, 11.093], [5.755, 3.215, 10.87], [8.408, 1.641, 5.797], [4.251, 2.934, 7.241], [5.741, 6.997, 7.468], [6.265, 9.231, 14.092], [5.97, 5.375, 7.389], [7.142, 5.053, 6.325], [6.664, 5.555, 11.26], [5.689, 0.572, 6.059], [8.088, 7.968, 6.923], [10.138, 7.206, 8.357], [9.891, 2.228, 11.448], [2.599, 5.816, 12.014], [5.727, 4.724, 10.272], [8.391, 1.663, 7.432], [2.671, 2.668, 9.899], [6.766, 9.087, 8.908], [2.854, 0.858, 6.105], [1.548, 0.157, 5.433], [4.211, 0.313, 5.389], [1.617, 1.393, 9.822], [0.376, 7.391, 9.796], [5.914, 6.773, 13.373], [4.278, 5.43, 10.046], [9.39, 8.749, 12.557], [2.024, 4.134, 10.03], [4.683, 4.481, 6.942], [9.752, 7.158, 12.586], [5.501, 8.298, 12.982], [8.455, 6.312, 12.939], [9.478, 2.407, 9.859], [3.076, 2.492, 6.18], [8.147, 3.1, 13.801], [1.889, 6.79, 9.655], [6.43, 4.784, 8.825], [0.171, 8.973, 10.246], [9.149, 4.119, 7.837], [6.99, 5.696, 12.829], [2.651, 0.53, 7.715], [3.653, 10.28, 14.716], [9.586, 7.378, 6.824], [9.504, 0.503, 5.399], [8.792, 3.213, 5.398], [6.974, 1.133, 5.208], [3.517, 2.075, 11.163], [6.045, 9.573, 6.553], [5.16, 1.798, 11.34], [5.433, 1.809, 7.096], [8.686, 4.574, 6.344], [10.245, 0.644, 11.723], [9.637, 9.727, 11.281], [2.706, 5.595, 10.461], [1.196, 0.878, 8.349], [8.579, 2.699, 12.265], [10.424, 8.464, 5.926], [5.773, 10.166, 16.595], [7.037, 2.002, 17.91], [1.528, 2.282, 19.834], [7.035, 8.492, 15.957], [10.45, 0.951, 21.707], [3.554, 3.845, 19.456], [6.996, 5.152, 17.798], [8.678, 4.898, 19.649], [5.106, 1.194, 17.942], [10.35, 3.712, 19.437], [10.519, 8.906, 19.354], [8.683, 6.372, 18.114], [6.95, 4.73, 23.096], [8.577, 7.277, 15.868], [5.202, 8.682, 23.46], [5.217, 2.366, 19.775], [5.202, 7.314, 21.99], [3.857, 4.949, 17.437], [3.446, 3.479, 21.51], [6.95, 6.198, 21.701], [10.454, 3.479, 21.513], [10.45, 4.728, 23.099], [3.448, 0.95, 21.705], [8.761, 0.838, 17.803], [5.197, 3.432, 23.46], [1.703, 8.678, 23.462], [10.405, 7.68, 17.704], [10.449, 6.198, 21.706], [7.486, 1.858, 14.553], [1.702, 3.432, 23.472], [1.699, 0.621, 23.522], [8.7, 0.625, 23.521], [8.628, 10.063, 19.25], [8.696, 5.876, 23.519], [6.957, 3.477, 21.513], [5.201, 0.623, 23.514], [5.216, 7.57, 19.853], [5.201, 2.064, 21.989], [6.958, 8.727, 21.507], [1.646, 1.124, 18.151], [1.699, 7.313, 21.987], [1.699, 5.875, 23.52], [8.701, 7.315, 21.988], [3.267, 3.374, 16.033], [3.025, 3.333, 14.053], [1.624, 4.763, 15.794], [8.712, 2.36, 19.863], [1.672, 7.634, 19.821], [10.45, 9.975, 23.093], [3.418, 9.043, 19.476], [10.148, 4.942, 17.62], [5.248, 4.907, 19.615], [3.452, 6.199, 21.705], [6.952, 9.978, 23.092], [10.452, 8.728, 21.506], [10.236, 2.322, 17.826], [7.014, 3.652, 19.355], [8.849, 7.538, 19.826], [1.699, 2.066, 21.996], [8.702, 2.068, 21.994], [3.449, 9.975, 23.092], [8.705, 3.433, 23.471], [5.243, 10.141, 19.33], [9.523, 3.626, 14.539], [3.449, 4.727, 23.097], [6.954, 0.949, 21.702], [3.297, -0.1, 17.722], [5.202, 5.875, 23.522], [8.704, 8.682, 23.463], [5.331, 6.392, 18.083], [3.449, 8.727, 21.505], [1.734, 4.75, 19.33], [5.792, 0.842, 14.715], [2.419, 1.374, 13.168], [5.321, 7.415, 16.17], [7.049, 7.772, 17.949], [1.771, 6.265, 17.633], [10.583, 3.542, 16.2], [1.683, 10.156, 19.647], [6.877, 8.968, 19.559], [3.371, 2.436, 18.017], [3.566, 7.736, 17.96], [8.434, 10.054, 16.245], [1.438, 9.723, 13.52], [0.716, 2.898, 12.117], [4.858, 2.107, 16.0], [10.356, 8.729, 15.536], [4.026, 8.989, 16.404], [1.28, 4.813, 13.422], [0.301, 6.94, 13.768], [1.661, 2.1, 16.136], [10.685, -0.215, 17.592]]}, "notes_on_the_results": {"known_limit": "Where our DFT code holds a lanthanide's 4f shell in the core, it uses pslibrary's PAW files with an added f projector. That projector was set by agreement with VASP, so a repeat in VASP isn't wholly independent. "}, "run_times": ["melt and quench of 2 cells with the learned potential PET-MAD, 64 runs (164 atoms): 2,202 to 6,378 s each on 4 vCPUs (AMD EPYC, Intel Xeon).", "r²SCAN relaxation in our DFT code, 128 runs (164 atoms): 132 to 704 s each on 16 vCPUs (AMD EPYC, Intel Xeon).", "HSE06 single point in our DFT code, 4 runs (164 atoms): 435 to 778 s each on 16 vCPUs (AMD EPYC)."]}